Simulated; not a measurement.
{"formula": "YNbO4", "space_group": "C2/c", "property": "point defect", "of": {"defect": "interstitial H"}, "method": {"name": "DD-RSH-CAM supercell at one k-point, with the atoms held where r²SCAN left them after a search in PBEsol, and corrected for its size", "program": "VASP 6.6.1, with our DFT code for the band gap and the permittivities, and pydefect 0.10.1 for the correction", "known_error": "Hydrogen's levels were 0.13 eV from measured ones on average in eight semiconductors, though in wide gaps it came out deep where a shallow state is also seen."}, "notes": ["Charges from +1 to −3 were calculated, in a supercell of 60 atoms whose images lie 9.8 Å apart. There, at one mean-value k-point, away from Γ, VASP relaxed 18 defect structures with PBEsol, and then, with r²SCAN, the best at each charge that the defect held. A relaxation stops, often at its first step in the second functional, once it is predicted to gain under 4 meV more in the first or 8 meV in the second, and that gain is counted. One that runs out of steps may have up to 50 meV left. The size correction (after Kumagai and Oba) uses a static permittivity of 13 to 30 by axis.", "The study in r²SCAN has these doubts. A charge more negative than −1 would be unusual for this defect, and isn't counted. Its last electrons may be trapped on the host's atoms beside it. Whether a charge more negative than −1 is stable isn't known, since that turns on an energy that this method can't give. The hybrid ran only on its structures, so a level beside a charge of −2 isn't settled here either.", "Only its likeliest places were calculated, so a lower one may have been missed. Only the nearest neighbours are listed, so longer bonds may be left out.", "The remaining notes are on the crystal's structure and ground state.", "In a wide-gap oxide of Ti, V, Nb, Ta, Mo or W, the gap in r²SCAN is typically 0 to 15% below the measured edge of absorption, by our tests."], "caution": "Some of these results are doubtful; see the notes after them.", "values": {"host_band_gap_eV": 6.39, "stable_charges": [1, 0, -1], "further_charges_may_be_stable": true, "transition_levels": [{"charges": "+1/0", "above_valence_band_eV": 4.67, "below_conduction_band_eV": 1.73}, {"charges": "0/-1", "above_valence_band_eV": 5.08, "below_conduction_band_eV": 1.31}]}, "structure": {"cell": {"a": 7.084, "b": 10.985, "c": 5.093, "beta": 131.81}, "sites": [["Y", "4e", 0, 0.1285, 0.25], ["Nb", "4e", 0, 0.6081, 0.25], ["O", "8f", 0.1604, 0.2896, 0.6617], ["O", "8f", 0.2469, 0.4675, 0.2017]], "relaxed_in": "r²SCAN", "starting_structure": "a measured one from the Crystallography Open Database"}, "ground_state": {"method": "r²SCAN", "program": "our DFT code", "energy_above_hull_meV_per_atom": 0, "magnetic_order": "none"}, "notes_on_the_results": {"notes": ["VASP then ran DD-RSH-CAM on five of the defect's structures and on the perfect cell, with the atoms held. Those are the states that were stable in r²SCAN or might become so, and the hybrid hasn't tested any other charge. The valence-band top is the perfect cell's highest level, moved by r²SCAN's step from its k-point to the true top, and the gap of 6.4 eV is DD-RSH-CAM's by our DFT code. DD-RSH-CAM's share of exact exchange falls from 100% at short range to 22% at long range, which is the inverse of the crystal's electronic permittivity, and is half way between at 0.3 Å. Where a band edge is made of d levels whose shell isn't full, DD-RSH-CAM's gap can be far too wide: by 1 to 3 eV in the monoxides from MnO to NiO (Liu et al., 2020, J. Phys.: Condens. Matter 32, 015502). In our tests it is 0.7 eV too wide in TiO₂, whose shell is empty, and in LiCoO₂, whose cobalt has no moment, it is 6.5 eV where HSE06 gives 4.2.", "As the Fermi level rises through the gap, the defect's charge seems to go from +1 to 0, then −1, then −2. (+1/0) lies 4.67 eV above the valence-band top and 1.73 eV below the conduction-band bottom. (0/−1) lies 5.08 eV above the valence-band top and 1.31 eV below the conduction-band bottom. (−1/−2) isn't settled, and came out 5.42 eV above the valence-band top and 0.97 eV below the conduction-band bottom.", "Counting from the valence-band top, the study from r²SCAN's energies, in HSE06's gap of 5.2 eV, has (+1/−1) at 3.99 eV; (−1/−2) at 4.90 eV. That puts (+1/−1) 1.25 eV and (−1/−2) 0.34 eV below HSE06's conduction-band bottom. Not all of that study's levels are settled.", "At a charge of +1, it has 1 O at 1.01 Å. At a charge of 0, with one unpaired electron and 89% of the atoms' spin on one Nb, it has 1 O at 1.00 Å. At a charge of −1, it has 1 Nb at 1.82 Å, 2 O at 2.10 to 2.15 Å and 1 Y at 2.19 Å. At a charge of −2, with one unpaired electron and 91% of the atoms' spin on one Nb, it has 1 Nb at 1.80 Å, 2 O at 2.12 to 2.16 Å and 1 Y at 2.20 Å.", "At a charge of −2, DD-RSH-CAM leaves a force of 0.8 eV/Å, net of any in the perfect cell, on an atom, so that state might gain up to some tenths of an eV by relaxing."]}, "run_times": {"this_property": ["Our DFT code, r²SCAN DFPT permittivity and Born charges with their ground state (12 atoms, 75 k-points): 52 s on 16 vCPUs (Intel Xeon).", "Our DFT code, RPA@r²SCAN dielectric matrix at one q-point with its ground state (12 atoms, 4 k-points, 1,326 empty bands, 150 eV screening cutoff): 18 s on 16 vCPUs (AMD EPYC).", "Our DFT code, DD-RSH-CAM single point (12 atoms, 45 k-points): 20 s on 16 vCPUs (AMD EPYC).", "Our DFT code, DD-RSH-CAM's screened stand-in single point with band energies (12 atoms, 45 k-points, bands at 6 k-points): 43 s on 16 vCPUs (AMD EPYC).", "Our DFT code, r²SCAN single point (12 atoms, 75 k-points): 4 s on 4 vCPUs (Intel Xeon).", "Our DFT code, HSE06 single point with band energies (12 atoms, 45 k-points, bands at 6 k-points): 35 s on 16 vCPUs (Intel Xeon).", "Our DFT code, r²SCAN single point with band energies (12 atoms, 128 k-points, bands at 4 k-points): 9 s on 4 vCPUs (Intel Xeon).", "Our DFT code, r²SCAN DFPT Γ-point phonons, permittivity and Born charges with their ground state (12 atoms, 75 k-points): 2.4 min on 16 vCPUs (Intel Xeon).", "pydefect, finite-size charge corrections, 24 runs: 2 to 3 s each on 4 vCPUs, summing to 50 s.", "Its runs, timed or not, include those on the perfect crystal, and the semilocal search for the defect's structures."]}}